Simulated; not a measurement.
{"formula": "NaH3Se2O6", "space_group": "P2_1/c", "property": "band gap", "method": {"name": "HSE06, without phonons or spin–orbit coupling, but for the values that name the coupling", "program": "dft"}, "notes": ["HSE06's band edges were sought on its k-mesh, at points where the ground state's bands lie at or near their edges, and where its own levels pointed to a narrower gap. So a place that symmetry doesn't fix is usually taken from those bands, and is only rough.", "Coordinates of k are in the reciprocal axes of the conventional cell."], "structure": {"cell": {"a": 4.338, "b": 6.266, "c": 11.144, "beta": 109.01}, "sites": [["Na", "2a", 0, 0, 0], ["H", "2c", 0, 0, 0.5], ["H", "4e", 0.1904, 0.0628, 0.8099], ["Se", "4e", 0.3067, 0.6378, 0.8476], ["O", "4e", 0.0264, 0.1835, 0.7946], ["O", "4e", 0.1108, 0.6485, 0.9588], ["O", "4e", 0.4555, 0.6161, 0.361]], "relaxed_in": "r²SCAN", "starting_structure": "a calculated one from the Materials Project"}, "values": {"band_gap_eV": 5.74, "gap_type": "indirect", "valence_top_at": "Γ", "conduction_bottom_at": "near k = (0, 0.36, 0)", "least_direct_gap_eV": 5.78, "least_direct_gap_at": "Γ", "band_gap_with_spin_orbit_eV": 5.73}, "measured": ["Measured: optical gap 4.9 eV (single crystal, 298 K, approximate value, optical absorption edge).", "Measured: optical gap 4.95 eV (α, single crystal, 293 K, optical absorption edge)."], "ground_state": {"method": "r²SCAN", "program": "dft", "energy_above_hull_meV_per_atom": 28, "band_gap_eV": 4.72, "magnetic_order": "none"}, "notes_on_the_results": {"notes": ["The gap with spin–orbit coupling is HSE06's, less the 0.01 eV that the coupling takes from the gap in r²SCAN on this structure.", "The remaining notes are on the crystal's structure and ground state.", "The crystal lies 28 meV per atom above another structure of this formula, one from the Materials Project in space group Pc."], "on_the_method": {"known_error": "In our tests on crystals other than halides to which it gave 4 to 6 eV, HSE06 missed 14 measured band gaps by 0.4 eV on average, nearly always too narrow, and 28 edges of absorption by as much, either way."}}, "run_times": {"this_property": ["HSE06 single point with band energies (24 atoms, 24 k-points, bands at 5 k-points): 38 s on 16 vCPUs (AMD EPYC).", "r²SCAN+SOC single point with band energies (24 atoms, 36 k-points, with a search for the band edges over many further k-points): 27 s on 16 vCPUs (Intel Xeon).", "Together these used 17 vCPU-minutes.", "Of these, the runs added for a study of the band edges with spin–orbit coupling (methods run: r²SCAN+SOC) used 7.2 vCPU-minutes.", "A calculation may also rest on runs that weren't added for it."]}}